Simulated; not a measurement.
{"formula": "CrCoNi", "space_group": "Imm2", "property": "plasma frequency and Fermi velocity", "method": {"name": "r²SCAN", "program": "The DFT code and BoltzTraP2 26.3.1", "known_error": "In our tests on 28 metals, its plasma frequencies missed the measured ones by 13% in the median and were mostly too high, most of all in the magnets Fe and FeSn, at 1.7 and 2.6 times the measured."}, "notes": ["BoltzTraP2 interpolated the bands from 853 irreducible k-points. The sums over the Fermi surface are at 300 K, without spin–orbit coupling. The plasma frequency is Drude's, unscreened. All electrons are taken to have one mean free path λ, which isn't calculated. Correlations that make electrons heavier are left out.", "These are the figures of the magnetic order that is given, and can change much with that order.", "The remaining notes are on the crystal's structure and ground state.", "r²SCAN puts the magnetic metals Cr, Fe and Co too low in energy beside many of their compounds, so one that has been made can seem unstable, most of all where that element is among its competing phases.", "r²SCAN can give a metal moments that are too large, or that the real one lacks, and can choose the wrong order."], "caution": "The crystal's structure or ground state is in some doubt; see the notes after the results.", "values": {"plasma_frequency_eV": 2.88, "rms_fermi_velocity_1e5_m_per_s": 2.09, "resistivity_times_mean_free_path_1e-16_ohm_m2": 13.7, "lowest_plasma_frequency_eV": 2.36, "highest_plasma_frequency_eV": 3.28, "resistivity_times_mean_free_path_along_best_axis_1e-16_ohm_m2": 11.1, "resistivity_times_mean_free_path_along_worst_axis_1e-16_ohm_m2": 18.7}, "structure": {"cell": {"a": 2.568, "b": 3.447, "c": 7.654}, "sites": [["Cr", "2a", 0, 0, 0], ["Co", "2a", 0, 0, 0.3267], ["Ni", "2a", 0, 0, 0.6674]], "relaxed_in": "r²SCAN", "starting_structure": "a calculated one from the Alexandria database"}, "ground_state": {"method": "r²SCAN", "program": "dft", "energy_above_hull_meV_per_atom": 158, "magnetic_order": "antiferromagnetic"}, "notes_on_the_results": {"notes": ["The plasma frequency is 3.28 eV along b, 2.92 along a and 2.36 along c, with a root mean square of 2.88. On their own k-mesh, these sums have 0.82 states per eV and atom at the Fermi level.", "The resistivity times λ is 11.1 × 10⁻¹⁶ Ω m² along b, 13.3 along a and 18.7 along c, with a harmonic mean of 13.7.", "The remaining notes are on the crystal's structure and ground state.", "In its magnetic order, a distortion strains the crystal by up to 0.5% and shifts atoms by up to 0.04 Å, which is averaged out in the structure that is given."]}, "run_times": {"this_property": ["r²SCAN single point with band energies, 4 runs (6 atoms, 3,840 k-points, spin-polarised): from 48 s (bands at 426 k-points) to 61 s (bands at 427 k-points) on 16 vCPUs (AMD EPYC), summing to 3.7 min.", "BoltzTraP2, band interpolation and Boltzmann transport, 2 runs (6 atoms, 10 bands): 9 s (352 irreducible k-points) and 12 s (853 irreducible k-points) on 4 vCPUs (AMD EPYC).", "Together these used 60 vCPU-minutes."]}}